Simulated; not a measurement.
{"formula": "Sr6N3ClF2", "space_group": "P-3m1", "property": "spin–orbit splittings at the band edges", "method": {"name": "r²SCAN with spin–orbit coupling", "program": "dft", "known_error": "In our tests on 11 semiconductors with no atom heavier than tellurium, r²SCAN's split-off energies were typically 5% under the measured ones (in Carrier and Wei, arXiv:cond-mat/0403409), while its gaps are usually too narrow, and its spin splittings have had only one test against measurement (Sakano et al., arXiv:1205.3005)."}, "notes": ["The bands, and so the gap, were made self-consistent with spin–orbit coupling, with no atom moved.", "The crystal has an inversion, which with time reversal keeps every level twofold, so no band's spins are split.", "The remaining notes are on the crystal's structure and ground state.", "The gap in r²SCAN is typically 20 to 30% too narrow, by our tests."], "values": {"r²SCAN_gap_without_the_coupling_eV": 2.02, "r²SCAN_gap_with_the_coupling_eV": 2.01, "valence_top_at": "M", "conduction_bottom_at": "Γ", "valence_spin_splitting_meV": 0, "valence_spin_splitting_coefficient_α_eV_Å": 0, "conduction_spin_splitting_meV": 0, "conduction_spin_splitting_coefficient_α_eV_Å": 0}, "structure": {"cell": {"a": 3.812, "c": 19.246}, "sites": [["Sr", "2c", 0, 0, 0.2445], ["Sr", "2d", "1/3", "2/3", 0.0705], ["Sr", "2d", "1/3", "2/3", 0.6144], ["N", "1a", 0, 0, 0], ["N", "2d", "1/3", "2/3", 0.3152], ["Cl", "1b", 0, 0, 0.5], ["F", "2d", "1/3", "2/3", 0.8424]], "relaxed_in": "r²SCAN", "starting_structure": "a calculated one, made by putting other elements into a structure from the Materials Project or the Crystallography Open Database and relaxing it with the learned potential PET-OMat"}, "ground_state": {"method": "r²SCAN", "program": "dft", "energy_above_hull_meV_per_atom": 3, "magnetic_order": "none"}, "notes_on_the_results": {"notes": ["Without the coupling, neither edge is a threefold level that lies clear of the other bands, so no split-off energy is given."]}, "run_times": {"this_property": ["r²SCAN+SOC single point with band energies (12 atoms, 36 k-points, with a search for the band edges over many further k-points): 16 s on 16 vCPUs (Intel Xeon)."]}}